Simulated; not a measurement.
{"formula": "Cs2LiPuAt6", "space_group": "Fm-3m", "property": "band gap", "method": {"name": "HSE06, without phonons or spin–orbit coupling", "program": "dft", "known_error": "We have no test on such magnets, and in our tests on four magnetic dioxides of actinides HSE06 missed the measured gap by 0.3 eV on average."}, "notes": ["The least direct gap is taken within one spin.", "HSE06 with spin–orbit coupling isn't set up here for magnets.", "Spin–orbit coupling, which is left out, splits a partly filled f shell, and may change this gap markedly.", "The remaining notes are on the crystal's structure and ground state.", "Nearly all the compounds of At from which the hull is built are copies of like elements' compounds, so a missing competing phase is likelier than usual.", "Spin–orbit coupling, left out unless a result names it, is strong in At. In our r²SCAN tests it raised four astatides' formation energies by 0.2 eV per At atom, lowered KAtF₄'s by as much, and narrowed the astatides' gaps by up to 0.9 eV.", "A partly filled 5f shell has several states in r²SCAN, and a calculation can end in one that is up to 0.1 eV per atom above the lowest, with another gap and another ranking of the magnetic orders. In our tests, r²SCAN's volumes for metals with moments on plutonium ran from 6% too small to 10% too large.", "The ground state's moments on plutonium are the spins alone, without the orbital moments that spin–orbit coupling brings. The real moments on plutonium, and their order, may be quite different, and in many such metals they vanish.", "DFT can miss strong correlation in the 5f bands of plutonium, so the real states at the Fermi level may be quite different.", "The ground state's two gaps alone don't show whether spin–orbit coupling has inverted the bands.", "r²SCAN+rVV10 can give a metal moments that are too large, or that the real one lacks, and can choose the wrong order."], "caution": "Some of these results are doubtful; see the notes after them.", "values": {"band_gap_eV": 2.42, "gap_type": "indirect", "valence_top_at": "Γ", "conduction_bottom_at": "X", "least_direct_gap_eV": 2.47, "least_direct_gap_at": "X", "band_gap_with_spin_orbit_eV": null}, "structure": {"cell": {"a": 12.3}, "sites": [["Cs", "8c", 0.25, 0.25, 0.25], ["Li", "4a", 0, 0, 0], ["Pu", "4b", 0.5, 0.5, 0.5], ["At", "24e", 0.2439, 0, 0]], "relaxed_in": "r²SCAN+rVV10", "starting_structure": "a guess, made by putting other elements into another crystal's structure, with its cell estimated from like compounds, by learned potentials and a fit to DFT's volumes"}, "ground_state": {"method": "r²SCAN+rVV10", "program": "dft", "energy_above_hull_meV_per_atom": 37, "band_gap_eV": 0.0, "band_gap_with_spin_orbit_eV": 0.73, "magnetic_order": "ferromagnetic", "kind_of_order_is_decided_in_this_method": false}, "notes_on_the_results": {"notes": ["Both edges belong to the majority spin.", "HSE06's state is the lower of two that were found with the d or f orbitals filled differently, by 79 meV per atom.", "The structure was relaxed as a metal's, since r²SCAN+rVV10 leaves it no gap.", "The remaining notes are on the crystal's structure and ground state.", "The magnetic order is undecided, since an order that lay near or below parallel spins in rougher runs has no final run on this structure.", "A distortion to a lower symmetry strains the crystal by up to 1.2% and shifts atoms by up to 0.02 Å, which is averaged out in the structure that is given."]}, "run_times": {"this_property": ["HSE06 single point with band energies (10 atoms, 50 k-points, bands at 5 k-points, spin-polarised): 9.1 min on 16 vCPUs (Intel Xeon).", "HSE06 single point with band energies (10 atoms, 50 k-points, bands at 5 k-points, spin-polarised): 13 min on 32 vCPUs (Intel Xeon).", "PBEsol+U single point, 2 runs (10 atoms, 9 k-points, spin-polarised): 14 to 34 s each on 4 vCPUs (Intel Xeon).", "PBEsol+U search for the lowest filling of the orbitals (10 atoms, 9 k-points, spin-polarised, light settings): 5.2 min on 4 vCPUs (Intel Xeon).", "Together these used 9.7 vCPU-hours."]}}